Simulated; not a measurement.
{"material": "amorphous Be₂Y₂O₅ on monolayer MoS₂", "family": "amorphous insulators on monolayer channels", "design": {"channel": "MoS2", "host": "Be", "guest": "Y", "share": 0.5, "nitrogen": 0}, "what": "one periodic stack of amorphous Be₂Y₂O₅ and monolayer MoS₂, with two interfaces", "formula": "Be28Mo12Y28H8O74S24", "method": "A stack is periodic, with one perfect trigonal prismatic sheet of 12 formula units between the two faces of a film of the insulator. The film was melted and quenched alone by the learned potential PET-MAD, with every mass set to 25 u, and four hydrogens on each face, which extra anions balance (two H₂O in an oxide). Restraints kept it within 21 Å, the anions apart, and each hydrogen on an anion near its face. That potential, with D3's dispersion, laid the sheet on the film and set the stack's height. Then r²SCAN+rVV10 relaxed its atoms for up to about eight steps at Γ, and r²SCAN at one other k-point lined up the sheet and the film's middle by the potentials at their atoms. The insulator's edges are medians over 6 cells of the glass alone, which PET-MAD quenched and r²SCAN relaxed. They are from PBE0 with 1/ε∞ of exact exchange, in one snapshot of PET-MAD's zero-point and 300 K vibrations. The sheet is cut from the 2H crystal, as r²SCAN+rVV10 relaxes that. Its edges are the free sheet's in HSE06, each moved as spin–orbit coupling moves r²SCAN's. The code is our DFT code, but for the crystal, the spin–orbit shifts and the glass's ε∞, which are VASP's.", "check_against_measurements": {"summary": "This method failed its check, against 20 barriers for holes by photoemission on MoS₂ and WS₂ of one or more layers. A change of insulator was 1.31 eV off (root mean square), where 0.5 was allowed and predicting no change gives 1.28. The values were 1.0 eV off, and the worst, one each of TiO₂ and ZnO, 2.5 eV. Three changes of channel on silica were 0.95 eV off, against 0.57. Six conduction edges by internal photoemission were from 0.4 eV too low to 1.4 eV too high. These figures are from before hydrogen was tethered to the anions in the melt. The channel's gap, which the barrier for electrons subtracts, is unchecked, as are the density, the permittivity and the bonds.", "properties": {}}, "caveats": ["The barriers rest on the dipoles of the film's faces, which the potential and the assumed amount of hydrogen set, and the standard errors leave that out. The potential feels no long-range field, and nothing keeps a film unpolarised. So a stack's barriers are for the film's middle, between faces whose own can differ by 2 eV. An insulator that is grown on a sheet may meet it quite differently, and its screening of the sheet's gap isn't included.", "A stack has a gap if r²SCAN gives it over 0.3 eV at its one k-point. The others are averaged in, and the mean is unsound if they are the majority.", "By our own rule, a cell is partly crystallised if its cations' strongest Bragg peak is over half a perfect crystal's. Glassy ones have 0.15 to 0.4 of it, and some lie between.", "The hybrid's gaps of these glasses can miss those of real films by about 2 eV either way. Silica's is 9.9 eV against a measured 8.9 (Afanas'ev and Stesmans, 2000).", "The quick quench leaves defects in some films, such as molecules of water, or silicon with under four anions."], "this_stack": {"electron_barrier_ev": 3.87, "hole_barrier_ev": 0.621, "r2scan_gap_at_one_k_point_ev": 1.155}, "mean_of_all_stacks": {"electron_barrier_ev": 3.747, "hole_barrier_ev": 0.743, "percent_with_a_gap": 100.0}, "partly_crystallised": false, "strongest_bragg_peak_of_the_cations": 0.201, "closest_pair_across_without_hydrogen": {"atoms": "S–O", "angstrom": 2.97}, "hydrogens_on_no_anion": 0, "oxygens_with_two_or_more_hydrogens": 1, "quench_ps": 15.0, "structure_from_learned_potential": {"lattice_angstrom": [[11.0, 0.0, 0.0], [-5.5, 9.526, 0.0], [0.0, 0.0, 24.827]], "sites_fractional": [["Mo", 0.1579, 0.661, 0.0502], ["S", 0.8213, 0.3263, 0.9914], ["S", 0.8224, 0.327, 0.1135], ["Mo", 0.3241, 0.9938, 0.0497], ["S", 0.9905, 0.6592, 0.9882], ["S", 0.9925, 0.6625, 0.1134], ["Mo", 0.1571, 0.1605, 0.0498], ["S", 0.8249, 0.8285, 0.9873], ["S", 0.8235, 0.8277, 0.1119], ["Mo", 0.3245, 0.4945, 0.0494], ["S", 0.9907, 0.1619, 0.9875], ["S", 0.9911, 0.1596, 0.1127], ["Mo", 0.4912, 0.8272, 0.0495], ["S", 0.1559, 0.494, 0.9873], ["S", 0.1602, 0.4964, 0.1125], ["Mo", 0.4907, 0.3267, 0.0496], ["S", 0.157, 0.9935, 0.9873], ["S", 0.1581, 0.9947, 0.1124], ["Mo", 0.6564, 0.6606, 0.0494], ["S", 0.324, 0.3267, 0.9871], ["S", 0.3241, 0.3278, 0.112], ["Mo", 0.8238, 0.9952, 0.0499], ["S", 0.4909, 0.6605, 0.9865], ["S", 0.491, 0.6611, 0.112], ["Mo", 0.6542, 0.1576, 0.0511], ["S", 0.3236, 0.8268, 0.9871], ["S", 0.3252, 0.8281, 0.1123], ["Mo", 0.824, 0.496, 0.0515], ["S", 0.4908, 0.1596, 0.987], ["S", 0.4886, 0.16, 0.1129], ["Mo", 0.9917, 0.8273, 0.0501], ["S", 0.6589, 0.4947, 0.9875], ["S", 0.6555, 0.4953, 0.1128], ["Mo", 0.9917, 0.3275, 0.0509], ["S", 0.6578, 0.9951, 0.9873], ["S", 0.6566, 0.9923, 0.1129], ["O", 0.9935, 0.3033, 0.7584], ["Be", 0.9612, 0.0062, 0.342], ["O", 0.2353, 0.3873, 0.7053], ["O", 0.8972, 0.3432, 0.4129], ["Y", 0.0835, 0.4389, 0.8299], ["O", 0.815, 0.8173, 0.6699], ["Be", 0.0667, 0.2696, 0.709], ["Be", 0.0436, 0.9831, 0.7326], ["O", 0.5863, 0.8832, 0.3837], ["O", 0.1762, 0.355, 0.3487], ["Be", 0.0321, 0.9166, 0.4033], ["Be", 0.158, 0.8435, 0.6781], ["Y", 0.4853, 0.475, 0.374], ["Y", 0.5065, 0.2292, 0.5119], ["O", 0.999, 0.5715, 0.4641], ["O", 0.1825, 0.9796, 0.7155], ["Y", 0.8894, 0.6547, 0.6454], ["Be", 0.0845, 0.3842, 0.5053], ["Y", 0.0314, 0.5046, 0.7139], ["O", 0.0768, 0.849, 0.5185], ["Be", 0.5792, 0.0073, 0.3591], ["Y", 0.7664, 0.1227, 0.7694], ["O", 0.9089, 0.4308, 0.305], ["O", 0.2192, 0.6359, 0.7851], ["O", 0.9734, 0.7237, 0.8655], ["Be", 0.5266, 0.4983, 0.5983], ["O", 0.2727, 0.4238, 0.8606], ["O", 0.4414, 0.5761, 0.5796], ["O", 0.4209, 0.9651, 0.3542], ["O", 0.6098, 0.2438, 0.5916], ["O", 0.1973, 0.5088, 0.5377], ["O", 0.4052, 0.28, 0.7678], ["Y", 0.3613, 0.781, 0.4046], ["Be", 0.7065, 0.7467, 0.6256], ["Be", 0.9566, 0.91, 0.5108], ["O", 0.9502, 0.8848, 0.7773], ["O", 0.707, 0.3717, 0.4687], ["Y", 0.4841, 0.4753, 0.822], ["O", 0.8838, 0.8435, 0.3658], ["O", 0.4407, 0.1289, 0.684], ["O", 0.3205, 0.0679, 0.467], ["Y", 0.1228, 0.6681, 0.5472], ["O", 0.0098, 1.0, 0.5699], ["Y", 0.9039, 0.8734, 0.8638], ["Y", 0.8338, 0.3301, 0.6012], ["Be", 0.1112, 0.1606, 0.5604], ["O", 0.8879, 0.3682, 0.8753], ["Y", 0.7292, 0.3676, 0.3657], ["O", 0.64, 0.8285, 0.6011], ["O", 0.9445, 0.0579, 0.2837], ["O", 0.1055, 0.8332, 0.6186], ["O", 0.6443, 0.2234, 0.7808], ["O", 0.776, 0.0917, 0.4673], ["O", 0.7031, 0.6921, 0.8444], ["O", 0.1447, 0.4243, 0.445], ["O", 0.3825, 0.7959, 0.5859], ["Be", 0.4317, 0.8535, 0.5231], ["Be", 0.8935, 0.183, 0.5148], ["Be", 0.084, 0.9111, 0.5745], ["Be", 0.2089, 0.9039, 0.4741], ["O", 0.9238, 0.3432, 0.5168], ["Y", 0.2852, 0.2117, 0.6832], ["O", 0.1252, 0.8411, 0.4162], ["O", 0.3935, 0.6634, 0.6664], ["O", 0.4709, 0.4361, 0.6622], ["O", 0.1415, 0.5975, 0.6336], ["O", 0.9587, 0.5306, 0.7923], ["O", 0.2934, 0.8096, 0.4861], ["Be", 0.6782, 0.0587, 0.5174], ["O", 0.1931, 0.0204, 0.845], ["Be", 0.8141, 0.1672, 0.4079], ["Be", 0.4044, 0.5098, 0.703], ["Be", 0.0244, 0.6805, 0.4182], ["O", 0.1221, 0.0551, 0.3641], ["O", 0.3655, 0.9465, 0.7788], ["O", 0.1345, 0.5841, 0.3735], ["Be", 0.8011, 0.6743, 0.3682], ["Be", 0.4696, 0.7164, 0.6075], ["Y", 0.7185, 0.7436, 0.755], ["O", 0.3564, 0.3449, 0.4413], ["O", 0.5341, 0.7858, 0.4985], ["Y", 0.3856, 0.5263, 0.4931], ["O", 0.5051, 0.2898, 0.3578], ["O", 0.7894, 0.107, 0.565], ["Y", 0.861, 0.041, 0.6391], ["Be", 0.8631, 0.3987, 0.471], ["Y", 0.443, 0.1548, 0.8248], ["O", 0.6841, 0.6231, 0.4211], ["Y", 0.7435, 0.5754, 0.5121], ["O", 0.5287, 0.0223, 0.5281], ["Y", 0.4194, 0.7757, 0.7485], ["O", 0.4792, 0.6013, 0.7535], ["O", 0.5256, 0.4324, 0.5355], ["O", 0.9121, 0.6129, 0.3723], ["O", 0.3793, 0.5921, 0.3999], ["O", 0.6914, 0.528, 0.7637], ["Be", 0.9986, 0.5564, 0.3401], ["O", 0.9983, 0.294, 0.6495], ["O", 0.32, 0.8584, 0.6801], ["O", 0.9116, 0.1064, 0.3804], ["O", 0.8268, 0.4411, 0.6749], ["O", 0.8932, 0.554, 0.5685], ["O", 0.0389, 0.1088, 0.7047], ["Y", 0.124, 0.2067, 0.4272], ["Be", 0.6512, 0.8041, 0.5387], ["O", 0.2291, 0.2439, 0.5989], ["O", 0.9992, 0.3386, 0.2241], ["Y", 0.5255, 0.0329, 0.6254], ["O", 0.0588, 0.2238, 0.5158], ["Y", 0.1137, 0.7856, 0.7956], ["Be", 0.2195, 0.4846, 0.3853], ["O", 0.9887, 0.9773, 0.4547], ["O", 0.7071, 0.1561, 0.3593], ["O", 0.7132, 0.0968, 0.6752], ["Be", 0.2952, 0.7283, 0.6425], ["O", 0.6931, 0.6136, 0.6028], ["O", 0.7828, 0.8037, 0.5148], ["O", 0.0447, 0.7145, 0.7113], ["O", 0.6887, 0.5729, 0.3216], ["Y", 0.2265, 0.4441, 0.6182], ["Y", 0.3324, 0.0883, 0.3796], ["O", 0.6452, 0.8968, 0.7625], ["O", 0.8667, 0.0683, 0.8466], ["Y", 0.7484, 0.8745, 0.4289], ["Y", 0.9683, 0.2645, 0.3142], ["Be", 0.0459, 0.4813, 0.4246], ["Y", 0.6149, 0.3427, 0.7142], ["O", 0.5615, 0.3581, 0.8658], ["Be", 0.3441, 0.9931, 0.7201], ["Y", 0.7928, 0.5103, 0.8425], ["H", 0.9728, 0.0294, 0.252], ["H", 0.998, 0.3145, 0.1867], ["H", 0.9635, 0.4031, 0.2278], ["H", 0.7186, 0.5866, 0.2848], ["H", 0.176, 0.0842, 0.8238], ["H", 0.2629, 0.3802, 0.8952], ["H", 0.859, 0.1153, 0.8781], ["H", 0.861, 0.3246, 0.9102]]}, "structure_after_r2scan": {"lattice_angstrom": [[11.0, 0.0, 0.0], [-5.5, 9.526, 0.0], [0.0, 0.0, 24.827]], "sites_fractional": [["Mo", 0.1028, 0.6256, 0.0455], ["S", 0.7669, 0.2911, 0.9856], ["S", 0.7686, 0.2917, 0.1099], ["Mo", 0.2693, 0.959, 0.045], ["S", 0.9344, 0.6235, 0.9832], ["S", 0.9376, 0.6264, 0.1093], ["Mo", 0.1032, 0.1258, 0.0462], ["S", 0.7705, 0.794, 0.983], ["S", 0.7701, 0.7925, 0.1089], ["Mo", 0.2705, 0.4596, 0.0459], ["S", 0.9365, 0.127, 0.9838], ["S", 0.9371, 0.1261, 0.1095], ["Mo", 0.4363, 0.7923, 0.0457], ["S", 0.1033, 0.4584, 0.9829], ["S", 0.1049, 0.461, 0.1087], ["Mo", 0.4374, 0.2928, 0.0458], ["S", 0.1012, 0.9588, 0.9825], ["S", 0.1034, 0.9586, 0.1085], ["Mo", 0.6033, 0.6259, 0.046], ["S", 0.2701, 0.2919, 0.9832], ["S", 0.2704, 0.2927, 0.1088], ["Mo", 0.7699, 0.9598, 0.0465], ["S", 0.437, 0.6258, 0.9827], ["S", 0.4366, 0.6261, 0.1087], ["Mo", 0.6014, 0.1241, 0.0469], ["S", 0.2695, 0.792, 0.9822], ["S", 0.2693, 0.7928, 0.1081], ["Mo", 0.769, 0.4596, 0.0472], ["S", 0.4376, 0.1264, 0.9826], ["S", 0.4342, 0.1246, 0.1088], ["Mo", 0.9363, 0.7917, 0.046], ["S", 0.604, 0.4601, 0.9833], ["S", 0.6019, 0.4595, 0.1095], ["Mo", 0.9371, 0.2933, 0.0468], ["S", 0.6034, 0.9596, 0.9832], ["S", 0.602, 0.9575, 0.1094], ["O", 0.01, 0.3154, 0.7603], ["Be", 0.9782, 0.0162, 0.3423], ["O", 0.2514, 0.3978, 0.7064], ["O", 0.9143, 0.3534, 0.4131], ["Y", 0.1, 0.4514, 0.8309], ["O", 0.8298, 0.8279, 0.6719], ["Be", 0.0833, 0.2803, 0.7109], ["Be", 0.0608, 0.9932, 0.7344], ["O", 0.6036, 0.8955, 0.3842], ["O", 0.1869, 0.3655, 0.3485], ["Be", 0.0489, 0.9276, 0.404], ["Be", 0.1736, 0.8529, 0.6792], ["Y", 0.5025, 0.4869, 0.3746], ["Y", 0.5227, 0.2395, 0.5133], ["O", 0.0134, 0.5815, 0.4646], ["O", 0.1991, 0.9893, 0.717], ["Y", 0.9048, 0.6649, 0.6465], ["Be", 0.1, 0.3945, 0.506], ["Y", 0.0465, 0.514, 0.7145], ["O", 0.0892, 0.8566, 0.5193], ["Be", 0.595, 0.0193, 0.3603], ["Y", 0.7824, 0.1311, 0.7692], ["O", 0.9245, 0.4438, 0.3047], ["O", 0.239, 0.6475, 0.7883], ["O", 0.9946, 0.7361, 0.8689], ["Be", 0.5438, 0.5089, 0.5986], ["O", 0.2866, 0.4292, 0.861], ["O", 0.4566, 0.5846, 0.5803], ["O", 0.4372, 0.9779, 0.3565], ["O", 0.6279, 0.2531, 0.5928], ["O", 0.2124, 0.5184, 0.5387], ["O", 0.4216, 0.2887, 0.7692], ["Y", 0.3797, 0.7924, 0.4058], ["Be", 0.7223, 0.7575, 0.6269], ["Be", 0.9714, 0.9189, 0.5113], ["O", 0.967, 0.8919, 0.7786], ["O", 0.7227, 0.3807, 0.4685], ["Y", 0.499, 0.4823, 0.8215], ["O", 0.9008, 0.8545, 0.3661], ["O", 0.4569, 0.1378, 0.6848], ["O", 0.3357, 0.0775, 0.4693], ["Y", 0.1385, 0.6775, 0.5484], ["O", 0.023, 0.0081, 0.5705], ["Y", 0.925, 0.8855, 0.8638], ["Y", 0.8516, 0.3417, 0.6021], ["Be", 0.125, 0.1683, 0.5607], ["O", 0.9058, 0.3853, 0.8788], ["Y", 0.7446, 0.3799, 0.3676], ["O", 0.6557, 0.8385, 0.6016], ["O", 0.9632, 0.0695, 0.2841], ["O", 0.1211, 0.8439, 0.6198], ["O", 0.6618, 0.2333, 0.7816], ["O", 0.7912, 0.1027, 0.4683], ["O", 0.7235, 0.6996, 0.8463], ["O", 0.1616, 0.4364, 0.4458], ["O", 0.3976, 0.8042, 0.5872], ["Be", 0.4465, 0.8624, 0.5242], ["Be", 0.9089, 0.1936, 0.5158], ["Be", 0.0979, 0.9199, 0.5753], ["Be", 0.2237, 0.913, 0.4753], ["O", 0.9392, 0.3536, 0.5174], ["Y", 0.301, 0.2217, 0.6847], ["O", 0.141, 0.8521, 0.4172], ["O", 0.4101, 0.6717, 0.6675], ["O", 0.4875, 0.4455, 0.6632], ["O", 0.1572, 0.6067, 0.635], ["O", 0.9793, 0.5459, 0.7941], ["O", 0.3081, 0.8188, 0.4872], ["Be", 0.6941, 0.0687, 0.5186], ["O", 0.209, 0.0352, 0.8484], ["Be", 0.8286, 0.1772, 0.4088], ["Be", 0.4208, 0.5229, 0.703], ["Be", 0.0409, 0.6916, 0.4187], ["O", 0.1385, 0.0665, 0.3649], ["O", 0.3814, 0.9563, 0.7799], ["O", 0.1501, 0.5949, 0.374], ["Be", 0.8181, 0.6855, 0.3682], ["Be", 0.4854, 0.7254, 0.608], ["Y", 0.734, 0.753, 0.7565], ["O", 0.3701, 0.3536, 0.441], ["O", 0.5472, 0.7926, 0.4991], ["Y", 0.3999, 0.5355, 0.4937], ["O", 0.5223, 0.3017, 0.3592], ["O", 0.8057, 0.1179, 0.5662], ["Y", 0.8804, 0.0523, 0.6398], ["Be", 0.8787, 0.4078, 0.4712], ["Y", 0.4601, 0.1631, 0.8249], ["O", 0.701, 0.633, 0.4213], ["Y", 0.7623, 0.5861, 0.5124], ["O", 0.5444, 0.0306, 0.5294], ["Y", 0.4363, 0.7858, 0.7498], ["O", 0.4958, 0.6113, 0.7546], ["O", 0.5438, 0.4435, 0.5356], ["O", 0.9291, 0.6247, 0.3726], ["O", 0.3948, 0.602, 0.3998], ["O", 0.7051, 0.5359, 0.7648], ["Be", 0.0153, 0.5688, 0.3403], ["O", 0.0131, 0.3038, 0.6516], ["O", 0.3358, 0.8671, 0.6816], ["O", 0.9247, 0.1145, 0.3811], ["O", 0.8427, 0.4516, 0.6765], ["O", 0.9093, 0.5633, 0.57], ["O", 0.054, 0.1185, 0.7073], ["Y", 0.1381, 0.2183, 0.4273], ["Be", 0.6656, 0.8121, 0.5391], ["O", 0.2401, 0.2502, 0.6007], ["O", 0.9511, 0.3209, 0.2237], ["Y", 0.543, 0.0409, 0.6262], ["O", 0.0745, 0.2344, 0.5165], ["Y", 0.1325, 0.7947, 0.7968], ["Be", 0.2348, 0.4963, 0.3849], ["O", 0.005, 0.9881, 0.4554], ["O", 0.7238, 0.1683, 0.3594], ["O", 0.7277, 0.1006, 0.6774], ["Be", 0.3112, 0.7374, 0.6438], ["O", 0.7098, 0.6247, 0.6037], ["O", 0.7975, 0.813, 0.515], ["O", 0.0612, 0.7241, 0.7126], ["O", 0.7054, 0.5841, 0.3217], ["Y", 0.2406, 0.4528, 0.619], ["Y", 0.3491, 0.1015, 0.3819], ["O", 0.661, 0.905, 0.7669], ["O", 0.8851, 0.0776, 0.8479], ["Y", 0.7655, 0.8849, 0.4293], ["Y", 0.9773, 0.2706, 0.3159], ["Be", 0.0624, 0.4925, 0.4253], ["Y", 0.6302, 0.352, 0.7141], ["O", 0.5787, 0.3672, 0.8676], ["Be", 0.3604, 0.0026, 0.7208], ["Y", 0.8099, 0.5239, 0.8424], ["H", 0.9984, 0.0476, 0.2525], ["H", 0.8786, 0.2687, 0.1975], ["H", 0.9288, 0.3882, 0.2421], ["H", 0.7357, 0.5978, 0.2849], ["H", 0.1949, 0.1023, 0.828], ["H", 0.2661, 0.3615, 0.8893], ["H", 0.8948, 0.1361, 0.8782], ["H", 0.8511, 0.3119, 0.9041]]}, "definitions": "The barrier for holes is the channel's valence edge less the insulator's, and that for electrons is the insulator's conduction edge less the channel's. By our own rule, the glass's valence edge passes over one filled level for every 20 anions, which in oxides usually puts it 0.2 to 0.7 eV under the highest, and with nitrogen can put it further. Its conduction edge passes over up to as many empty levels that are spread over fewer than ten atoms.", "run_times": ["r²SCAN and HSE06 on the channel in our DFT code, 2 runs (3 to 12 atoms): 8 to 30 s each on 16 vCPUs (AMD EPYC, Intel Xeon).", "melt, quench and vibrations of the glass with PET-MAD, 6 runs (117 atoms): 1,626 to 2,444 s each on 4 vCPUs (AMD EPYC).", "r²SCAN relaxation of the glass in our DFT code, 6 runs (117 atoms): 111 to 686 s each on 16 vCPUs (AMD EPYC, Intel Xeon).", "levels of the glass in our DFT code, once with HSE06 and twice with dielectric-dependent PBE0, 6 runs (117 atoms): 167 to 436 s each on 16 vCPUs (AMD EPYC, Intel Xeon).", "melt and quench of the film with PET-MAD, 16 runs (138 atoms): 2,258 to 4,412 s each on 4 vCPUs (AMD EPYC).", "relaxation of the sheet on the film with PET-MAD and D3, 16 runs (174 atoms): 532 to 714 s each on 4 vCPUs (AMD EPYC).", "r²SCAN+rVV10 relaxation of the stack in our DFT code, 16 runs (174 atoms): 68 to 179 s each on 16 vCPUs (AMD EPYC, Intel Xeon)."]}